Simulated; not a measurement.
{"formula": "SrBiO3", "space_group": "R-3c", "property": "plasma frequency and Fermi velocity", "method": {"name": "r²SCAN", "program": "The DFT code and BoltzTraP2 26.3.1", "known_error": "In our tests on 28 metals, its plasma frequencies missed the measured ones by 13% in the median and were mostly too high, most of all in the magnets Fe and FeSn, at 1.7 and 2.6 times the measured."}, "notes": ["BoltzTraP2 interpolated the bands from 2496 irreducible k-points. The sums over the Fermi surface are at 300 K, without spin–orbit coupling. The plasma frequency is Drude's, unscreened. All electrons are taken to have one mean free path λ, which isn't calculated. Correlations that make electrons heavier are left out."], "caution": "The crystal's structure or ground state is in some doubt; see the notes after the results.", "structure": {"cell": {"a": 6.078, "c": 14.659}, "sites": [["Sr", "6a", 0, 0, 0.25], ["Bi", "6b", 0, 0, 0], ["O", "18e", 0.4115, 0, 0.25]], "relaxed_in": "r²SCAN", "starting_structure": "a calculated one from the Open Quantum Materials Database"}, "values": {"plasma_frequency_eV": 3.35, "rms_fermi_velocity_1e5_m_per_s": 6.17, "resistivity_times_mean_free_path_1e-16_ohm_m2": 28.9, "lowest_plasma_frequency_eV": 3.29, "highest_plasma_frequency_eV": 3.37, "resistivity_times_mean_free_path_along_best_axis_1e-16_ohm_m2": 28.5, "resistivity_times_mean_free_path_along_worst_axis_1e-16_ohm_m2": 29.1}, "ground_state": {"method": "r²SCAN", "program": "dft", "energy_above_hull_meV_per_atom": 48, "magnetic_order": "none"}, "notes_on_the_results": {"notes": ["The plasma frequency is 3.37 eV in the ab plane and 3.29 along c, with a root mean square of 3.35. On their own k-mesh, these sums have 0.18 states per eV and atom at the Fermi level.", "The resistivity times λ is 29.1 × 10⁻¹⁶ Ω m² in the ab plane and 28.5 along c, with a harmonic mean of 28.9.", "The remaining notes are on the crystal's structure and ground state.", "The crystal lies 48 meV per atom above another structure of this formula, a measured one (COD 1008815) in space group P2_1/c.", "By the formula's charges, its Bi has a partly filled s shell, so in the real crystal those ions may split into two valences and open a gap. In our tests BaBiO₃, SrBiO₃ and BiO₂ were metals with one Bi site, but had gaps in lower forms with two."]}, "run_times": {"this_property": ["r²SCAN single point with band energies (10 atoms, 7×7×7 k-mesh, bands at 65 k-points): 20 s on 4 vCPUs (AMD EPYC).", "r²SCAN single point with band energies, 9 runs (10 atoms, 7×7×7 k-mesh): from 9 s (bands at 146 k-points) to 27 s (bands at 1,248 k-points) on 16 vCPUs (AMD EPYC), summing to 2.3 min.", "BoltzTraP2, band interpolation and Boltzmann transport, 5 runs (10 atoms, 2 bands): from 5 s (65 irreducible k-points) to 60 s (2,496 irreducible k-points) on 4 vCPUs (AMD EPYC), summing to 89 s.", "Together these used 45 vCPU-minutes."]}}